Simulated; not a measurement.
{"formula": "AlN", "crystal": "AlN", "space_group": "P6_3mc", "property": "how much a point defect lowers the lattice thermal conductivity", "of": {"defect": "As on N's site", "site": "2b (0.3333, 0.6667, 0.3833)", "charge": 2, "unpaired_electrons": 2, "guest's_distance_from_that_site_in_r²SCAN_Å": 0.2, "masses_amu": {"As": 74.9, "N": 14.0}, "1e20_per_cm3_as_percent_of_the_atoms": 0.1}, "series": ["Defects on N's site in AlN, at a charge of +2, as scatterers of heat", "As on N's site in AlN, at each charge, as a scatterer of heat", "As on N's site in different crystals, at a charge of +2, as a scatterer of heat"], "method": {"programs": "VASP 6.6.1 for the forces, phono3py 4.13 for three-phonon scattering and the Boltzmann equation, FourPhonon 1.3 for four-phonon scattering, and our own scripts for the sum over the three lowest branches, isotope scattering (by Tamura's formula), relaxations, force constants and T-matrix", "steps": ["The defect's spin and starting structure were taken from a separate search of ours in VASP, among several structures. By that search's energies in r²SCAN, set against HSE06's band edges, this is its stable charge for Fermi levels from 0.36 to 0.74 eV above the valence-band top, in a gap of 5.6 eV.", "It was relaxed in r²SCAN in supercells of 72 and 192 sites, and from r²SCAN's structure in HSE06 and in PBEsol in 72, each at that method's own lattice constants, in a uniform background charge, with its spin held. Since one k-point can distort a defect in the small supercell, r²SCAN relaxed it there with 3 symmetric ones, and the force that one alone then leaves was taken out of the other two methods' relaxations. Its distances and stretching constants are given for the large supercell in r²SCAN, and for the small one in the other two. ", "In each of those, force constants were calculated for the guest and its first neighbours, and for any far-moved or spin-bearing atoms and their neighbours, by moves of ±0.02 Å, with symmetry used for equivalent atoms. In r²SCAN's small supercell that was done for the nearest 19 atoms, out to about the second neighbours, and every method takes the outer ones' part from there. HSE06 and PBEsol take the change from the small supercell to the large one from r²SCAN. Further out, to about 9 Å, the change in the force constants comes from the defect's strain and the pure crystal's third-order constants.", "Each phonon's rate of scattering is the T-matrix's, which holds to all orders for one defect in an endless crystal (after Mingo and others, 2010). It's averaged over the defect's orientations, multiplied by the concentration, and added to the phonon's other rates. A rate that is given for a frequency is a weighted mean over the phonons within about 12% of it, each scaled to it as the fourth power (or within about 20% and as the square, for the pure crystal's). So near a sharp resonance it can be far from the rate at that very frequency. Mass and bonds interfere, so their separate parts don't add up to the whole. A resonance here is a frequency at which one scattering channel's phase shift rises through an odd multiple of π/2, where that channel scatters as strongly as it can. It may be sharp or very broad, and is counted only if the shift goes on by at least 0.1π before it falls back. The shifts are found with the crystal's spectrum smoothed over about 0.2% of its highest frequency, so a resonance that needs a sharper feature of that spectrum, such as a flat band's edge, isn't counted. In 200 tests on coarser grids of frequencies and wavevectors, 96% gave the same result within 3%. In the others the lowest resonance moved by up to 60%, or was found on only one grid.", "The pure crystal was relaxed in each method, at 0 K and with no thermal expansion. HSE06's was relaxed in r²SCAN with the hybrid's change in the forces and stress added, as found in a supercell of 72 atoms.", "Its harmonic force constants come from moving each atom by ±0.02 Å, in r²SCAN in a supercell of 192 atoms. HSE06's and PBEsol's are those, plus the method's own difference from r²SCAN in 72 atoms. Each supercell has one k-point, away from Γ, and a cutoff of 420 eV. The dipoles' long-range part has VASP's Born charges in PBEsol, and the electronic permittivity in r²SCAN from our DFT code. It's multiplied by 1.01 in HSE06 and 0.92 in PBEsol, as fitted to their distant force constants.", "Its third- and fourth-order constants were fitted to the forces in small, randomly shaken supercells, in r²SCAN and in PBEsol. HSE06 has no fit of its own. It takes r²SCAN's, with the third order multiplied by 0.99, the ratio of the two methods' cubic forces in one shaken supercell.", "The conductivity is the lattice's alone, with three-phonon, four-phonon and natural isotope scattering, and is a mean over directions unless one is named. Relaxation times were summed over a mesh of 10,625 wavevectors, except in the three lowest branches, which our own script summed over 6,000 distinct ones that crowd towards Γ. There the three- and four-phonon rates are interpolated, with the three-phonon ones near Γ calculated on meshes two and four times as fine. For longer waves than were calculated, both are taken to fall as the square of the frequency. What the full solution of the Boltzmann equation adds to the relaxation times' result was taken from a mesh of 2,025 wavevectors, and the tunnelling between branches was added."], "known_error": "This method missed our pass mark against measurements at 300 K. For 11 impurities that give few free carriers, r²SCAN's added thermal resistivity is typically off by a factor of 1.6, either way, where the mark was 1.5. The worst three are off by 2.5 to 3, and the conductivity itself typically by 22%. Of 21 pairs of their samples that differ clearly, 15 are in the right order. A twelfth impurity gave no result. It's much worse for dopants that give free carriers. For five in Si, 3C-SiC and GaN, the measured added resistivity is typically four times r²SCAN's, and can be far more, probably because the carriers' own scattering is left out. So these values aren't those of a crystal with that many free carriers. The change in the force constants is cut off beyond the nearest atoms, in every method alike. Against r²SCAN's own forces for a frozen sound wave, on ten dopants, that put the bonds' part of the scattering off by about 10% in the middle of the acoustic band, and by a typical factor of 1.5 (2.7 at worst) at the lowest frequencies tested, either way. Against published calculations of 12 defects, r²SCAN's added resistivity is within 40% for nine. For three shallow dopants it's about two to four times smaller than theirs, which we haven't explained."}, "results": {"r²SCAN": {"mean_conductivity_at_300_K_without_free_carriers_W_per_m_K": {"pure": 339, "1e17 per cm³": 335, "1e18 per cm³": 308, "1e19 per cm³": 215, "1e20 per cm³": 82.8, "1e21 per cm³": 20.8}, "defects_per_cm3_that_lower_it_by": {"a tenth": 1.1e+18, "half": 2.1e+19}, "with_1e20_defects_per_cm3": {"fall_at_300_K_percent": 76, "added_thermal_resistivity_at_300_K_m_K_per_kW": 9.1, "conductivity_at_300_K_with_part_of_the_scattering_W_per_m_K": {"the change of mass alone": 160, "the change of the bonds alone": 87.3}, "other_conductivities_W_per_m_K": {"across c, at 300 K": {"pure": 347, "with_defects": 78.4}, "along c, at 300 K": {"pure": 324, "with_defects": 91.6}, "at 200 K": {"pure": 724, "with_defects": 101}, "at 400 K": {"pure": 219, "with_defects": 71.1}, "at 600 K": {"pure": 129, "with_defects": 55.7}, "with boundaries that limit free paths to 20 nm, at 300 K": {"pure": 36.8, "with_defects": 24.0}, "with boundaries that limit free paths to 100 nm, at 300 K": {"pure": 103, "with_defects": 42.2}, "with boundaries that limit free paths to 1000 nm, at 300 K": {"pure": 227, "with_defects": 57.5}}, "below_which_half_of_the_heat_is_carried_by_relaxation_times_at_300_K": {"frequency_THz": {"pure": 5.4}, "free_path_nm": {"pure": 280}}, "mean_scattering_rates_of_phonons_at_300_K_per_ns": {"2 THz": {"by_the_defects": 14, "by_their_mass_alone": 0.69, "by_their_bonds_alone": 10, "in_the_pure_crystal": 3.2}, "3 THz": {"by_the_defects": 330, "by_their_mass_alone": 4.6, "by_their_bonds_alone": 110, "in_the_pure_crystal": 7.0}, "4 THz": {"by_the_defects": 500, "by_their_mass_alone": 24, "by_their_bonds_alone": 250, "in_the_pure_crystal": 13}, "6 THz": {"by_the_defects": 150, "by_their_mass_alone": 190, "by_their_bonds_alone": 260, "in_the_pure_crystal": 32}, "8 THz": {"by_the_defects": 170, "by_their_mass_alone": 60, "by_their_bonds_alone": 170, "in_the_pure_crystal": 63}, "12 THz": {"by_the_defects": 190, "by_their_mass_alone": 84, "by_their_bonds_alone": 190, "in_the_pure_crystal": 150}}}, "lowest_resonance": {"frequency_THz": 3.2}, "the_guest's_neighbours": [{"to": "1 Al", "distance_Å": 2.3, "stretching_constant_eV_per_Å2": 9.5}, {"to": "1 Al", "distance_Å": 2.32, "stretching_constant_eV_per_Å2": 8.1}, {"to": "1 Al", "distance_Å": 2.38, "stretching_constant_eV_per_Å2": 7.0}, {"to": "1 Al", "distance_Å": 2.47, "stretching_constant_eV_per_Å2": 4.8}], "N's_neighbours_in_the_pure_crystal": [{"to": "3 Al", "distance_Å": 1.89, "stretching_constant_eV_per_Å2": 9.0}, {"to": "1 Al", "distance_Å": 1.9, "stretching_constant_eV_per_Å2": 8.2}], "principal_stiffnesses_against_moving_that_atom_alone_eV_per_Å2": {"As": [11.3, 12.1, 14.3], "N in the pure crystal": [21.3, 22.4, 22.4]}}, "HSE06": {"no_result": "In r²SCAN, its distortion in the large supercell is much like that in the small one, but turned or mirrored. So the force constants that HSE06 takes from r²SCAN don't fit its own, and no values are given."}, "PBEsol": {"no_result": "In r²SCAN, its distortion in the large supercell is much like that in the small one, but turned or mirrored. So the force constants that PBEsol takes from r²SCAN don't fit its own, and no values are given."}}, "agreement": "Fewer than two methods gave a result, so there's nothing to compare.", "structure": {"host": {"cell_in_Å": {"r²SCAN": {"a": 3.105, "c": 4.976}, "HSE06": {"a": 3.104, "c": 4.975}, "PBEsol": {"a": 3.113, "c": 4.982}}, "sites_in_r²SCAN": [["Al", "2b", 0.3333, 0.6667, 0.0017], ["N", "2b", 0.3333, 0.6667, 0.3833]], "starting_structure": "a measured one from the Crystallography Open Database"}, "the_guest's_place_in_r²SCAN_as_fractions_of_the_cell": [0.345, 0.674, 0.343], "nearby_atoms_in_r²SCAN_in_Å_from_the_guest_with_x_along_a_and_y_in_the_plane_of_a_and_b": [["As", 0.0, 0.0, 0.0], ["Al", -0.06, 2.12, 0.9], ["Al", 1.8, -1.14, 0.91], ["Al", -1.89, -1.11, 0.93], ["Al", -0.02, -0.01, -2.47], ["N", 1.58, -0.95, -2.37], ["N", -0.03, 1.84, -2.38], ["N", -1.62, -0.94, -2.36], ["N", 3.11, -0.03, 0.19], ["N", 1.54, 2.72, 0.19], ["N", -3.17, -0.02, 0.19], ["N", -1.6, -2.77, 0.19], ["N", -1.63, 2.76, 0.19], ["N", 1.57, -2.8, 0.19], ["N", -0.03, 1.8, 2.73], ["N", 1.55, -0.94, 2.74], ["Al", -0.02, -0.02, 3.29], ["N", -1.6, -0.93, 2.74]]}, "notes": {"on all the methods": ["These values are for this defect alone, spread at random, with no clusters or precipitates. The higher concentrations may be far more than the crystal can dissolve.", "A charged defect comes with free carriers or with other defects that balance its charge, and their own scattering is left out, as is any heat that carriers conduct. For a shallow dopant, the free carriers can scatter more than the dopant does.", "The charge's pull on the ions is included only within the supercell. In 16 tests in r²SCAN, carrying it on to 11 Å by Coulomb's law typically raised the added resistivity by about 10% (from −4 to +21%), so it's probably a little low here, unless other charges screen that pull. The rates at the lowest frequencies typically rose by half, and at most nearly threefold, while some others fell. In 56 more tests it moved the lowest resonance by over 10% in about a tenth, and at most by a factor of two.", "Scattering by the defect's spin, or by its hopping between equivalent distortions, is left out.", "Spin–orbit coupling is left out.", "In r²SCAN, the added resistivity at 1e20 per cm³ changes by 2.2% without the finest mesh of wavevectors, by relaxation times, and by 1.1% if the second neighbours' own force constants come from the strain alone.", "The pure crystal's own force constants and scattering rates were calculated once beforehand, in 203 core-hours, which the runs below leave out.", "VASP prints its BRMIX warning once in a charged cell's first, rough run, since that starts from neutral atoms' density. That one is harmless."]}, "run_times": ["r²SCAN relaxation in VASP, 4 runs (72 to 192 atoms): 1,162 to 2,678 s each on 32 vCPUs (AMD EPYC, Intel Xeon).", "r²SCAN relaxation in VASP (72 atoms): 161 s on 16 vCPUs (AMD EPYC).", "r²SCAN force constants in VASP, 4 runs (72 atoms): 1,392 to 3,197 s each on 16 vCPUs (AMD EPYC, Intel Xeon).", "the change in the force constants, and the supercell's stability, 4 runs: 1 to 2 s each on 4 vCPUs (AMD EPYC, Intel Xeon).", "r²SCAN force constants in VASP, 18 runs (192 atoms): 1,723 to 3,849 s each on 32 vCPUs (AMD EPYC, Intel Xeon).", "the T-matrix, and the Boltzmann equation in phono3py, 2 runs: 208 to 307 s each on 16 vCPUs (AMD EPYC, Intel Xeon).", "the scattering's phase shifts, for any resonances, 2 runs: 59 to 87 s each on 16 vCPUs (AMD EPYC).", "HSE06 relaxation in VASP (72 atoms): 791 s on 16 vCPUs (AMD EPYC).", "HSE06 single point, with the orbitals' phases, in VASP (72 atoms): 301 s on 16 vCPUs (Intel Xeon).", "HSE06 force constants in VASP, 8 runs (72 atoms): 1,463 to 2,733 s each on 16 vCPUs (AMD EPYC, Intel Xeon).", "PBEsol relaxation in VASP, 2 runs (72 atoms): 105 to 644 s each on 16 vCPUs (AMD EPYC, Intel Xeon).", "PBEsol force constants in VASP (72 atoms): 1,662 s on 16 vCPUs (Intel Xeon).", "the T-matrix, and the Boltzmann equation in phono3py, with no result: 23 s on 16 vCPUs (Intel Xeon)."]}